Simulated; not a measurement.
{"formula": "Sr2SnIrO6", "space_group": "P2_1/c", "property": "a calculation that gave no result", "of": {"calculation": "the phonons' Boltzmann equation", "settings": {"functional": "r2SCAN", "temperature": 300, "grain": 100}}, "method": {"name": "the phonons' Boltzmann equation, for the crystal as relaxed in r²SCAN", "program": "dft"}, "notes": ["The remaining notes are on the crystal's structure and ground state.", "The ground state's band edges weren't searched for again with spin–orbit coupling, so its gap with that may be too wide. The ground state's two gaps alone don't show whether spin–orbit coupling has inverted the bands.", "With spin–orbit coupling a gap in r²SCAN is usually too narrow, unless the bands are inverted, so it needn't be nearer the real one than the gap without.", "The magnetic orders were compared without spin–orbit coupling, which is strong on Ir, and can change which is lowest.", "r²SCAN can choose the wrong magnetic order, or give one to a crystal that really has none."], "caution": "The crystal's structure or ground state is in some doubt; see the notes after the results.", "structure": {"cell": {"a": 5.648, "b": 5.691, "c": 9.754, "beta": 125.1}, "sites": [["Sr", "4e", 0.2568, 0.0312, 0.7506], ["Sn", "2a", 0, 0, 0], ["Ir", "2d", 0.5, 0, 0.5], ["O", "4e", 0.1877, 0.016, 0.2542], ["O", "4e", 0.2493, 0.7089, 0.033], ["O", "4e", 0.3231, 0.2111, 0.036]], "relaxed_in": "r²SCAN", "starting_structure": "a calculated one from the Alexandria database"}, "ground_state": {"method": "r²SCAN", "program": "dft", "energy_above_hull_meV_per_atom": 56, "magnetic_order": "antiferromagnetic"}, "notes_on_the_results": {"notes": ["The conductivity isn't settled, since in 2 of the 18 pairs of displaced supercells the electrons settled with other magnetic moments than the crystal's at rest.", "The remaining notes are on the crystal's structure and ground state.", "Without a U, the gap in r²SCAN of a compound with moments on an open d shell can be several times too narrow."]}, "run_times": {"this_calculation": ["Drawing of randomly displaced supercells: 2 s on 4 vCPUs (AMD EPYC).", "r²SCAN single point, 38 runs (spin-polarised): from 2.3 min (120 atoms, 18 k-points) to 27 min (200 atoms, 12 k-points) on 16 vCPUs, summing to 6.1 h.", "r²SCAN single point, 2 runs (200 atoms, 32 k-points, spin-polarised): 22 to 28 min each on 32 vCPUs (Intel Xeon).", "Together these used 124 vCPU-hours."]}}